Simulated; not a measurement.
{"formula": "La2NiZn5", "space_group": "Cmcm", "property": "plasma frequency and Fermi velocity", "method": {"name": "r²SCAN", "program": "The DFT code and BoltzTraP2 26.3.1", "known_error": "In our tests on 28 metals, its plasma frequencies missed the measured ones by 13% in the median and were mostly too high, most of all in the magnets Fe and FeSn, at 1.7 and 2.6 times the measured."}, "notes": ["BoltzTraP2 interpolated the bands from 833 irreducible k-points. The sums over the Fermi surface are at 300 K, without spin–orbit coupling. The plasma frequency is Drude's, unscreened. All electrons are taken to have one mean free path λ, which isn't calculated. Correlations that make electrons heavier are left out."], "structure": {"cell": {"a": 4.347, "b": 16.143, "c": 9.005}, "sites": [["La", "4a", 0, 0, 0], ["La", "4c", 0, 0.1911, 0.25], ["Ni", "4c", 0, 0.5595, 0.25], ["Zn", "4c", 0, 0.4063, 0.25], ["Zn", "8f", 0, 0.1878, 0.6115], ["Zn", "8f", 0, 0.3497, 0.5167]], "relaxed_in": "r²SCAN", "starting_structure": "a calculated one from the Alexandria database"}, "values": {"plasma_frequency_eV": 3.07, "rms_fermi_velocity_1e5_m_per_s": 3.35, "resistivity_times_mean_free_path_1e-16_ohm_m2": 19.5, "lowest_plasma_frequency_eV": 2.51, "highest_plasma_frequency_eV": 3.73, "resistivity_times_mean_free_path_along_best_axis_1e-16_ohm_m2": 13.8, "resistivity_times_mean_free_path_along_worst_axis_1e-16_ohm_m2": 27.1}, "ground_state": {"method": "r²SCAN", "program": "dft", "energy_above_hull_meV_per_atom": 74, "magnetic_order": "none"}, "notes_on_the_results": {"notes": ["The plasma frequency is 3.73 eV along a, 2.83 along c and 2.51 along b, with a root mean square of 3.07. On their own k-mesh, these sums have 0.63 states per eV and atom at the Fermi level.", "The resistivity times λ is 13.8 × 10⁻¹⁶ Ω m² along a, 22.5 along c and 27.1 along b, with a harmonic mean of 19.5."]}, "run_times": {"this_property": ["r²SCAN single point with band energies, 7 runs (16 atoms, 160 k-points): from 22 s (bands at 64 k-points) to 75 s (bands at 833 k-points) on 16 vCPUs (Intel Xeon), summing to 5.3 min.", "BoltzTraP2, band interpolation and Boltzmann transport, 4 runs (16 atoms, 11 bands): from 4 s (64 irreducible k-points) to 6 s (833 irreducible k-points) on 4 vCPUs (AMD EPYC), summing to 18 s.", "Together these used 86 vCPU-minutes."]}}